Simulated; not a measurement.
{"formula": "Na2Au", "space_group": "I4/mcm", "property": "Seebeck coefficient against doping and temperature", "of": {"carriers": "holes"}, "method": {"name": "Boltzmann equation at a constant relaxation time, on r²SCAN's bands with spin–orbit coupling", "program": "The DFT code and BoltzTraP2 26.3.1", "known_error": "In our tests on six undoped semimetals at 300 K, it had the wrong sign in four, and missed the measured coefficients by 9 to 177 μV/K. In later tests with the DFT code on ScAs and WSi₂, whose bands overlap by over 1 eV, it had the right signs, and missed their small coefficients by up to 7 μV/K. Our only test on a doped crystal whose bands overlap by over 0.1 eV in r²SCAN was Cu₃SbSe₄, which is really a semiconductor, and there it missed measured coefficients by up to 340 μV/K."}, "notes": ["Each mass is that of one parabolic band with as many holes and the same conductivity or Seebeck coefficient. Those are of the holes alone, and count the undoped crystal's own among them.", "The values without an axis are for grains of all orientations side by side.", "While one sign of carrier conducts, the coefficient depends on how the relaxation time changes with energy, and not on its length. The second set of values has scattering in proportion to the density of states, which in doped crystals missed measurements by more, nearly always falling short, and sometimes had the wrong sign. Among undoped semimetals it had the measured sign in CoSi, NbP, NbAs, TaAs and ScAs, but on r²SCAN's bands not in Fe₂VAl.", "Doping only moves the Fermi level in the static crystal's bands, which is crude at 10²¹ per cm³. Phonon drag and polarons are left out, and whether the crystal can be so doped or so heated isn't calculated."], "caution": "Some of these results are doubtful; see the notes after them.", "values": {"net_doping_per_cm3": [1e+18, 1e+19, 1e+20, 1e+21], "seebeck_coefficient_microvolt_per_K": {"300 K": [-2, -2, -2, -3], "600 K": [-4, -4, -4, -4], "900 K": [-5, -5, -5, -6]}, "seebeck_coefficient_with_scattering_by_density_of_states_microvolt_per_K": {"300 K": [1, 1, 0, -1], "600 K": [1, 1, 1, -1], "900 K": [1, 1, 1, -1]}, "seebeck_coefficient_by_axis_microvolt_per_K": {"a": {"300 K": [-4, -4, -4, -4], "600 K": [-9, -9, -9, -8], "900 K": [-13, -13, -13, -12]}, "c": {"300 K": [-1, -1, -1, -2], "600 K": [-1, -1, -1, -2], "900 K": [-1, -1, -1, -3]}}, "conductivity_over_relaxation_time_1e18_per_ohm_m_s": {"300 K": [640, 640, 630, 620], "600 K": [630, 630, 630, 620], "900 K": [630, 630, 630, 620]}, "conductivity_over_relaxation_time_by_axis_1e18_per_ohm_m_s": {"a": {"300 K": [360, 360, 350, 340], "600 K": [360, 360, 350, 340], "900 K": [360, 360, 360, 340]}, "c": {"300 K": [1200, 1200, 1200, 1200], "600 K": [1200, 1200, 1200, 1200], "900 K": [1200, 1200, 1200, 1200]}}, "undoped_seebeck_coefficient_microvolt_per_K": {"300 K": -2, "600 K": -4, "900 K": -5}, "undoped_seebeck_coefficient_with_scattering_by_density_of_states_microvolt_per_K": {"300 K": 1, "600 K": 1, "900 K": 1}, "undoped_seebeck_coefficient_by_axis_microvolt_per_K": {"a": {"300 K": -4, "600 K": -9, "900 K": -13}, "c": {"300 K": -1, "600 K": -1, "900 K": -1}}, "undoped_conductivity_over_relaxation_time_1e18_per_ohm_m_s": {"300 K": 640, "600 K": 630, "900 K": 630}, "undoped_conductivity_over_relaxation_time_by_axis_1e18_per_ohm_m_s": {"a": {"300 K": 360, "600 K": 360, "900 K": 360}, "c": {"300 K": 1200, "600 K": 1200, "900 K": 1200}}, "undoped_carriers_of_each_sign_per_cm3": {"300 K": 2.9e+21, "600 K": 2.9e+21, "900 K": 2.9e+21}, "fermi_level_below_the_valence_band_top_eV": {"300 K": [1.07, 1.07, 1.08, 1.16], "600 K": [1.07, 1.08, 1.08, 1.16], "900 K": [1.08, 1.08, 1.08, 1.16]}, "conductivity_mass_in_electron_masses": {"300 K": [0.23, 0.23, 0.24, 0.25], "600 K": [0.24, 0.24, 0.24, 0.26], "900 K": [0.24, 0.24, 0.24, 0.26]}, "seebeck_mass_in_electron_masses": {"300 K": [0.4, 0.4, 0.41, 0.34], "600 K": [0.44, 0.44, 0.43, 0.38], "900 K": [0.43, 0.43, 0.43, 0.38]}, "overlap_of_these_bands_eV": 2.04}, "structure": {"cell": {"a": 7.291, "c": 5.619}, "sites": [["Na", "8h", 0.1742, 0.6742, 0], ["Au", "4a", 0, 0, 0.25]], "relaxed_in": "r²SCAN", "starting_structure": "a calculated one from the Materials Project"}, "ground_state": {"method": "r²SCAN", "program": "dft", "energy_above_hull_meV_per_atom": 0, "magnetic_order": "none"}, "notes_on_the_results": {"notes": ["The undoped crystal's own electrons and holes change the coefficient by 10 μV/K or more up to 10²¹ per cm³ at 300 K, up to 10²¹ at 600 K and up to 10²¹ at 900 K, and the second set's often at heavier doping and lower temperature too. Those values, of which some even have their sign reversed, hang on the overlap, and on giving electrons and holes the same relaxation time. r²SCAN can close a real gap.", "The bands have an overlap of 2.04 eV, against an overlap of 2.22 eV without spin–orbit coupling. A narrow gap or an overlap can change much with the method, and these results with it.", "Within 0.3 eV of their top, the valence bands have maxima at a point near k = (0, 0, 0.29) (2 valleys) and at a point near k = (0.21, 0.21, 0) (4 valleys, 0.18 eV lower). Here k is in the reciprocal axes of the conventional cell. Valleys with a barrier of under 15 meV between them count as one.", "BoltzTraP2 interpolated the bands from 722 k-points that symmetry leaves distinct, and misses further points in and around the overlap by about 11 meV.", "If the real crystal has a gap, even HSE06 may leave it too narrow or closed, since the structure was relaxed without one, which can move the bonds that set it.", "The undoped values hang on the overlap, and the coefficient above all on the assumption that electrons and holes have the same relaxation time. At 300, 600 and 900 K the two sets disagree even in its sign, so the bands alone don't settle it.", "No doping that was calculated gives the coefficient the carriers' own sign, so they have no power factor."]}, "run_times": {"this_property": ["r²SCAN+SOC single point with band energies, 4 runs (6 atoms, 320 k-points): from 7 s (bands at 36 k-points) to 23 s (bands at 263 k-points) on 16 vCPUs (AMD EPYC), summing to 65 s.", "BoltzTraP2, band interpolation and Boltzmann transport (6 atoms, 7 bands, 722 irreducible k-points): 26 s on 4 vCPUs (AMD EPYC).", "BoltzTraP2, band interpolation and search for valleys (6 atoms, 7 bands, 722 irreducible k-points): 20 s on 4 vCPUs (AMD EPYC).", "Together these used 20 vCPU-minutes."]}}